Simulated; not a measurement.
{"fragment": "Cu(cyclo[CCHCHCHCH])(P(CH3)3)", "formula": "CuPC8H13", "face": "η₂-CuAl(001)", "about": "Part of a network of reactions for the thermal atomic layer deposition of CuAl on itself. The slab was cut from the crystal at rev-vdW-DF2's lattice (a = 12.064, b = 4.085, c = 6.914 Å), and is 11.3 Å thick, with its lowest 70% of atoms held and Al and Cu outermost. That cell is monoclinic, with β = 124.9°. In rev-vdW-DF2 it had the lowest surface energy of 43 endings of 6 low-index faces that aren't polar, each in its smallest cell, at chemical potentials midway between those of the film's equilibria with its two neighbouring solids. In rev-vdW-DF2's tests of this slab with Cl, CO and an adatom, a finer k-mesh than the energies' moved an energy of adsorption by up to 0.02 eV (1.6%), a wider cell (where the site was the same) by 0.01 eV (1.1%), and more held layers by 0.05 eV (3.6%), where the percentages are of those energies' mean size. The film is taken to be this form of the crystal, though it may grow in another, or be amorphous.", "method": "Plane-wave PAW DFT. rev-vdW-DF2 made the structures and vibrations, from starts that learned potentials proposed, and r²SCAN+rVV10, optB88-vdW and RPBE are single points on those structures. optB88-vdW is close kin to rev-vdW-DF2, so their agreement shows little, and RPBE has no dispersion, so it binds large fragments too weakly. A star marks what is adsorbed. Each fragment is alone in its cell on a clean face, where a film that grows is crowded and rough. Energies are electronic, with no zero-point energy unless they say so. The slab is Al72Cu66, with its lowest 96 atoms held, in a cell of 1.48 nm² by 30 Å, with a dipole correction. Its k-mesh is 2×2 shifted for structures and 3×3 shifted for energies, which are extrapolated from a Gaussian smearing of 0.2 eV. Each energy had a search for lower electronic states. rev-vdW-DF2's also tested for a magnet, and the other methods have spin only where it found one. Free molecules and solids were relaxed in rev-vdW-DF2 too, in cells and meshes of their own, and each method has one cutoff for them and the slab. Atoms count as bonded within 1.22 times the sum of their covalent radii plus 0.1 Å, and hollows of different stacking aren't told apart. Wavenumbers are with the slab held still, so by the reduced mass the stretch of a bond to one of its atoms is too low, by up to about half where that atom is much the lighter.", "search": "The learned potential PET-MAD relaxed 112 starts, which were made by docking it at random sites. It then tried 96 changes to the lowest. Another learned potential relaxed 144 more starts. DFT relaxed 4 of the proposed structures.", "known_errors": ["Against 9 binding energies of H, O and small molecules on Ru, Rh and Ir, derived from measurements, the mean absolute error was 0.33 eV (29% of the mean size) in rev-vdW-DF2, 0.49 (43%) in r²SCAN+rVV10, 0.33 (29%) in optB88-vdW and 0.29 (25%) in RPBE. In rev-vdW-DF2, all of them were too strong. RPBE's error is mostly that of NH₃ and two alkanes, which it binds too weakly or not at all. In rev-vdW-DF2, 7 differences between them of over 0.2 eV (0.61 on average) were 25% off, and 100% had the right sign. So rev-vdW-DF2 missed our pass mark (0.2 eV and 25%, with differences under 50% off and 85% right in sign). Trends between faces are barely tested. No measured case had a halogen, a precursor or a large ligand, or was on Mo or a compound.", "In all 26 whole reactions that were checked against tabulated enthalpies (of metal halides, carbonyls and RuO₄), all four methods put the way from the gaseous precursor to the film too far uphill, by a mean 1.6 to 1.9 eV a molecule (47% to 57% of the mean size). Their spread doesn't show this error, and how it's shared among the steps is unknown.", "A random 75 early fragments were searched again, about three times as hard and from another seed. In rev-vdW-DF2 that found a state over 0.1 eV lower (3% of a mean formation energy) in 6 of them, by at most 0.8 eV. The larger ones among them had had about 50 to 65 starts on PET-MAD, where later ones have 112."], "first_starts_that_became_something_else_on_PET-MAD": {"Cu(P(CH3)3)* + cyclo[CCHCHCHCH]*": 7, "Cu(cyclo[CCHCHCHCH])* + P(CH3)3*": 4, "Cu(cyclo[C(P(CH3)3)CHCHCHCH])*": 3}, "formation_energy_eV": {"reaction": "Cu(solid) + 8 CH4(g) + PH3(g) → Cu(cyclo[CCHCHCHCH])(P(CH3)3)* + 11 H2(g)", "rev-vdW-DF2": 5.54, "r²SCAN+rVV10": 6.34, "optB88-vdW": 5.35, "RPBE": 7.93, "range": "2.58 eV, 41% of their mean size (0.99 eV without RPBE)", "signs": "agree"}, "in_rev-vdW-DF2": {"bonded": "Cu to 3 Al and 2 Cu; C to 1 Al (×2)", "bonds_to_the_slab_Å": {"Cu1–Al(s)": [2.44, 2.58, 2.65], "Cu1–Cu(s)": [2.59, 2.64], "C15–Al(s)": [2.07], "C22–Al(s)": [2.19]}, "own_bonds_Å": {"Cu1–P6": 2.22, "C2–P6": 1.83, "P6–C7": 1.83, "P6–C11": 1.83, "Cu1–C15": 2.14, "C15–C16": 1.41, "C16–C18": 1.43, "C18–C20": 1.38, "C15–C22": 1.49, "C20–C22": 1.45}, "bader_charge_e": -1.29, "bader_charges_e": {"Cu1": -0.23, "C2": -0.53, "P6": 1.56, "C7": -0.55, "C11": -0.53, "C15": -0.65, "C16": -0.09, "C18": -0.06, "C20": -0.08, "C22": -0.47}, "work_function_eV": {"clean": 4.1, "with_it": 3.43}, "d_band_centre_of_the_bonded_atoms_when_clean_eV": -3.66, "largest_move_of_a_slab_atom_Å": 0.36, "poses_and_their_eV_above_it_on_the_structures_mesh": [["Cu to 3 Al and 2 Cu; C to 1 Al (×2)", 0.0], ["Cu to 3 Al and 2 Cu; C to 1 Al (×2)", 0.04], ["Cu to 2 Al and 2 Cu; C to 1 Al (×2)", 0.28]], "structure_Å": "Cu1 0.00 0.00 1.28; C2 1.43 0.79 4.22; H3 1.58 -0.30 4.29; H4 1.33 1.22 5.22; H5 2.31 1.22 3.72; P6 -0.05 1.11 3.20; C7 -0.23 2.93 3.33; H8 0.60 3.41 2.79; H9 -0.22 3.25 4.38; H10 -1.18 3.25 2.86; C11 -1.42 0.49 4.25; H12 -2.38 0.73 3.76; H13 -1.39 0.94 5.25; H14 -1.34 -0.60 4.33; C15 0.75 -1.90 1.91; C16 0.03 -2.86 2.65; H17 -1.06 -2.92 2.69; C18 0.90 -3.79 3.28; H19 0.59 -4.65 3.87; C20 2.20 -3.42 2.98; H21 3.11 -3.90 3.35; C22 2.17 -2.28 2.09; H23 2.93 -1.50 2.18; Cu(s) -0.14 0.12 -1.30; Al(s) -0.12 -2.09 0.04; Al(s) -1.48 1.78 -0.02; Cu(s) -2.22 -0.60 -0.01; Al(s) 2.07 0.91 0.05; Al(s) 3.16 -2.93 0.25"}, "run_times": ["a search for a fragment's poses with the learned potential PET-MAD (161 atoms): 1,670 s on 16 vCPUs (Intel Xeon).", "relaxations with a learned potential, and not DFT (161 atoms): 32 s on one shared H100.", "rev-vdW-DF2 relaxation of a slab, 5 runs (138 to 161 atoms): 83 to 1,215 s each on 16 vCPUs (AMD EPYC, Intel Xeon).", "rev-vdW-DF2 single point on a slab, with a search for lower electronic states, 3 runs (138 to 161 atoms): 58 to 1,611 s each on 16 vCPUs (AMD EPYC, Intel Xeon).", "r²SCAN+rVV10 single point on a slab, with a search for lower electronic states, 2 runs (138 to 161 atoms): 311 to 680 s each on 16 vCPUs (AMD EPYC, Intel Xeon).", "optB88-vdW single point on a slab, with a search for lower electronic states, 2 runs (138 to 161 atoms): 238 to 293 s each on 16 vCPUs (Intel Xeon).", "RPBE single point on a slab, with a search for lower electronic states, 2 runs (138 to 161 atoms): 146 to 166 s each on 16 vCPUs (Intel Xeon).", "rev-vdW-DF2 force constants of an adsorbate by finite differences in the DFT code, 4 runs (161 atoms): 1,586 to 3,535 s each on 16 vCPUs (AMD EPYC, Intel Xeon)."]}